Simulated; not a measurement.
{"subject": "A step of wet etching: the Ge–H bond of GeH₂(SiH₃)–H, attacked in water by H₂O₂ with HF, as an oxidant, with 3 further water molecules", "context": "The cluster is a free molecule that stands for one site of SiGe, with no lattice to hold it. The etchant is met in mixtures of HF and H₂O₂. Clusters and etchants are crossed systematically, so this needn't be a workable etch, and one step's rate isn't a film's etch rate.", "cluster_smiles": "[SiH3][GeH2:1][H:2]", "etchant_smiles": "[OH:3][OH:4].F", "numbered_atoms": "1 is the centre, 2 leaves it, and 3 or an atom like it attacks, and parts from 4. Protons on N, O, S and halogens are free to move, so the names are of the starting forms.", "total_charge": 0, "method": {"search": "A learned potential (OrbMol-v2), with a correction for the solvent that we fitted to DFT, searched at random for the complexes, intermediates and saddles, with protons passing directly or by way of the other molecules. It kept only paths on which the named etchant breaks the named bond, though a water may bind the centre too, and which leave the cluster's other bonds whole. So an attack by another of the molecules, on another bond or on a capping group may be faster. Most of that search ran on a quicker network that we taught to copy the potential, which then refined the lowest. All structures are closed shells, so no path by way of radicals, or of the solid's own electrons and holes, was searched.", "structures_and_vibrations": "B3LYP-D4 in PySCF, in a C-PCM continuum of water with SMD's radii (but at least 2 Å for metals), then converged the lowest candidates, followed each saddle downhill to both its ends by relaxations in short steps, and gave the vibrations, by differences of its forces. Its basis is def2-SVP on H to F, and def2-TZVP on heavier atoms without the main groups' f functions, with diffuse functions on N, chalcogens and halogens. Every structure, vibration and energy here is from DFT or beyond. ", "energies": "Final energies are single points by PySCF, in the def2-TZVPD basis with density fitting, in SMD's continuum of water at 25 °C, with SMD18's radii for Br and I and at least 2 Å for each metal. Elements past Kr have def2's scalar-relativistic core potentials, and there is no other relativity, no spin–orbit coupling and no counterpoise correction. The second continuum is C-PCM, with 1.2 times the van der Waals radii (1.32 Å for H, and at least 2.4 Å for metals) and no surface tensions. The values in a vacuum are on the same structures. There most ions with two or more negative charges don't bind their last electrons, which only the basis holds in. CCSD(T) is a composite estimate of its basis limit in a vacuum, with ωB97M-V's solvation energy added: Hartree–Fock in quadruple zeta, MP2's correlation extrapolated from triple and quadruple zeta (both by PySCF), and Psi4's DLPNO-CCSD(T) less its local MP2 in triple zeta, with its normal cut-offs, but for a tight one on pairs and looser ones on triples. The bases are jun-cc-pV(n+d)Z for H, B to F and Al to Cl, cc-pwCVnZ for the d block, and aug-cc-pwCVnZ less its highest diffuse shell for the heavier p block, with core potentials from Cu on. The d block's outer cores and the heavier p block's d shells are correlated, and other cores are frozen. On 14 small reactions of ours, the local approximation was 0.014 eV (0.6% of their mean size) from canonical CCSD(T) on average, and at most 0.04 eV (3%), and bound every complex a little too weakly.", "charges_and_bond_orders": "Charges, Wiberg's bond orders (both in intrinsic atomic orbitals) and frontier levels are ωB97M-V's in SMD. Atoms are numbered by their lines in that point's own structure, and angles are in degrees.", "free_energies": "A free energy adds to each method's energy the zero-point and thermal terms of a rigid rotor and harmonic oscillator, with Grimme's free-rotor entropy for soft modes, at 1 mol/L. Each state is the lowest arrangement that was found for it, with no symmetry number or entropy of conformers, so values are for one bond. Changes of conformer and of hydrogen bonds, the moves of protons away from an intermediate's centre or within the reactants' and products' complexes, and a metal's uptake of water are all taken to be fast.", "barriers_and_rates": "The barrier is the largest rise in free energy along the path, from the separate reactants, their complex, or any intermediate that is reached before that rise's top. B3LYP-D4, with estimated thermal terms, judges which minima off the path are so reached. But where such a minimum seemed deep enough to raise the barrier, and its way in lay within about 30 kJ/mol of that top, ωB97M-V at 25 °C settles it for all methods. Every method's barrier is along the path that is lowest by ωB97M-V, which needn't be its own lowest. Rates are Eyring's, with no tunnelling or recrossing. The continuum is that of pure water at 25 °C at every temperature, which is a rough stand-in for a hot or concentrated bath, and its own entropy is counted in the energy. Bringing molecules together costs a gas's entropy here, so a barrier from the separate reactants probably grows too fast with temperature, by roughly 15 kJ/mol in 100 K, and these rates give no reliable activation energy."}, "known_errors": "These calculations missed their check against measurements, in every method. On 31 measured rates of molecules in water, ωB97M-V's barriers are 13 kJ/mol (17%) off on average, which is over a hundredfold in rate. It orders 49 of 53 clearly different pairs of molecules' rates rightly, but its differences are about as far off as the measured ones are large. Against 19 etch rates of Si, Ge and their compounds, each taken as one site's barrier, it's 27 kJ/mol (30%) off, and orders only 16 of 21 clear pairs rightly, so it doesn't predict selectivities. Its 22 activation energies are 30 kJ/mol (51%) too low on average. No molecule tested an oxidation, fluoride's attack on Si, or any bond of Si or Ge but Si–O, and nothing tested HfO₂, ZrO₂, a low-k film or any III–V compound but AlN. For bonds of Ge, ωB97M-V rightly makes SiGe slower than Si in TMAH, but with a barrier 40 kJ/mol (46%) too high. That of Ge in H₂O₂ is 57 (83%) too high, which wrongly makes it slower than Si there, though it really etches far faster. In our oxidations by peroxides, ωB97M-V is on average 14 kJ/mol (about 12% of the barrier) above CCSD(T) at 100 highest saddles whose O–O is over 1.7 Å, by up to 49, but on average level with it at 292 shorter ones. So a barrier with a long O–O is probably too high, and its choice between two mechanisms with unlike O–O lengths is unreliable. The products' complex is the lowest oxidised form that was found, which may lie further steps beyond the last saddle. In our own tests, three new searches in place of the one, with an earlier and less thorough way of following them up, moved 102 barriers by 4 kJ/mol (6%) on average, 13 of them by over 10, and by at most 26. Converging and vibrating the structures again in a triple-zeta basis on every atom moved 21 smaller cases' barriers by 1.2 kJ/mol (1.4%) on average, and by at most 4. The forces leave out the grid's response. Adding it, on a finer grid, moved 34 structures' free energies by 0.3 kJ/mol on average (0.4% of a typical barrier), and by at most 3.", "separate_reactants": {"about": "The zero of every level is the cluster alone at 1 mol/L, and the etchant together with its waters at 1 mol/L, each in the continuum. That leaves out the coming together of HF and H₂O₂ from a dilute bath, whose free energy is +10 kJ/mol by ωB97M-V at 1 mol/L, from three waters round each.", "cluster": {"centre": "Ge2", "centre's_charge": 0.23, "centre's_neighbours": [{"atoms": "Ge2–H6", "group": "H, which leaves", "length_ang": 1.542, "bond_order": 0.97, "charge": -0.09}, {"atoms": "Ge2–Si1", "group": "SiH₃", "length_ang": 2.39, "bond_order": 1.01, "charge": 0.43, "angle_from_the_leaving_atom": 111}, {"atoms": "Ge2–H7", "group": "H", "length_ang": 1.542, "bond_order": 0.97, "charge": -0.09, "angle_from_the_leaving_atom": 108}, {"atoms": "Ge2–H8", "group": "H", "length_ang": 1.542, "bond_order": 0.97, "charge": -0.09, "angle_from_the_leaving_atom": 108}], "highest_filled_eV": -10.049, "lowest_empty_eV": 1.314}, "etchant_with_its_waters": {"molecules": "H₂O₂ + HF + 3 H₂O", "highest_filled_eV": -10.851}}, "mechanism": "oxidation in one step", "lowest_path_found": [{"point": "the reactants' complex", "molecules": "GeSiH₆ + H₂O₂ + HF + 3 H₂O", "free_energy_at_25_C_kJ_per_mol": {"ωB97M-V": 25.7, "PBE0-D3(BJ)": 24.1, "r²SCAN-D4": 26.6, "LC-ωPBE-D3(BJ)": 22.9, "ωB97M-V in C-PCM": 36.2}, "energy_without_thermal_terms_by_ωB97M-V_kJ_per_mol": -16.9, "centre": "Ge2", "centre's_charge": 0.22, "centre's_neighbours": [{"atoms": "Ge2–H3", "group": "H, which leaves", "length_ang": 1.544, "bond_order": 0.96, "charge": -0.09}, {"atoms": "Ge2–Si1", "group": "SiH₃", "length_ang": 2.39, "bond_order": 1.01, "charge": 0.43, "angle_from_the_leaving_atom": 112}, {"atoms": "Ge2–H13", "group": "H", "length_ang": 1.543, "bond_order": 0.97, "charge": -0.08, "angle_from_the_leaving_atom": 108}, {"atoms": "Ge2–H14", "group": "H", "length_ang": 1.541, "bond_order": 0.97, "charge": -0.08, "angle_from_the_leaving_atom": 108}]}, {"point": "saddle 1", "what": "Between the two ends of its descents, Ge2–O4 forms, H3–O4 forms, Ge2–H3 breaks, O4–O5 breaks and H17 moves from F6 to O5.", "unstable_mode_per_cm": "980i", "that_mode_mostly_changes": ["H3–O4", "O5–H17", "Ge2–H3", "F6–H17"], "free_energy_at_25_C_kJ_per_mol": {"ωB97M-V": 152.7, "PBE0-D3(BJ)": 120.7, "r²SCAN-D4": 84.4, "LC-ωPBE-D3(BJ)": 171.5, "ωB97M-V in C-PCM": 161.2}, "energy_without_thermal_terms_by_ωB97M-V_kJ_per_mol": 117.7, "centre": "Ge2", "centre's_charge": 0.3, "centre's_neighbours": [{"atoms": "Ge2–H3", "group": "H, which leaves", "length_ang": 1.647, "bond_order": 0.64, "charge": 0.02}, {"atoms": "Ge2–Si1", "group": "SiH₃", "length_ang": 2.391, "bond_order": 0.99, "charge": 0.45, "angle_from_the_leaving_atom": 106}, {"atoms": "Ge2–O4", "group": "OH(O)", "length_ang": 2.974, "bond_order": 0.12, "charge": -0.43, "hydrogen_bonds_accepted": 0, "angle_from_the_leaving_atom": 9}, {"atoms": "Ge2–H13", "group": "H", "length_ang": 1.541, "bond_order": 0.97, "charge": -0.06, "angle_from_the_leaving_atom": 103}, {"atoms": "Ge2–H14", "group": "H", "length_ang": 1.539, "bond_order": 0.97, "charge": -0.07, "angle_from_the_leaving_atom": 105}], "other_changing_bonds": [{"atoms": "H3–O4", "length_ang": 1.374, "bond_order": 0.29}, {"atoms": "O4–O5", "length_ang": 1.753, "bond_order": 0.64}, {"atoms": "O5–H17", "length_ang": 1.196, "bond_order": 0.43}, {"atoms": "F6–H17", "length_ang": 1.154, "bond_order": 0.4}]}, {"point": "the products' complex", "molecules": "GeSiH₇OF + 4 H₂O", "free_energy_at_25_C_kJ_per_mol": {"ωB97M-V": -352.3, "PBE0-D3(BJ)": -342.0, "r²SCAN-D4": -342.4, "LC-ωPBE-D3(BJ)": -350.0, "ωB97M-V in C-PCM": -348.5}, "energy_without_thermal_terms_by_ωB97M-V_kJ_per_mol": -407.2, "centre": "Ge2", "centre's_charge": 0.67, "centre's_neighbours": [{"atoms": "Ge2–H3", "group": "H(O), which leaves", "length_ang": 3.954, "bond_order": 0, "charge": 0.39}, {"atoms": "Ge2–Si1", "group": "SiH₃", "length_ang": 2.389, "bond_order": 0.98, "charge": 0.43}, {"atoms": "Ge2–O5", "group": "OH₂", "length_ang": 2.372, "bond_order": 0.23, "charge": -0.75, "hydrogen_bonds_accepted": 0}, {"atoms": "Ge2–F6", "group": "F", "length_ang": 1.917, "bond_order": 0.44, "charge": -0.63, "hydrogen_bonds_accepted": 1}, {"atoms": "Ge2–H13", "group": "H", "length_ang": 1.532, "bond_order": 0.94, "charge": -0.1}, {"atoms": "Ge2–H14", "group": "H", "length_ang": 1.532, "bond_order": 0.95, "charge": -0.09}]}], "barrier": {"at_25_C_kJ_per_mol": {"ωB97M-V": 152.7, "PBE0-D3(BJ)": 120.7, "r²SCAN-D4": 84.4, "LC-ωPBE-D3(BJ)": 171.5, "ωB97M-V in C-PCM": 161.2}, "range_over_the_methods_kJ_per_mol": 87.1, "that_range_as_percent_of_ωB97M-V's_barrier": 57, "by_ωB97M-V_it_runs": "from the separate reactants to saddle 1", "its_parts_by_ωB97M-V_kJ_per_mol": {"energy_in_a_vacuum": 125.1, "the_continuum": -7.4, "zero_point_energy": -10.1, "thermal_enthalpy": 2.0, "minus_T_times_entropy": 43.1}, "the_same_rise_by_the_structures'_B3LYP-D4_kJ_per_mol": 110.7}, "rates": [{"celsius": 25, "barrier_by_ωB97M-V_kJ_per_mol": 152.7, "log10_of_the_rate_per_second_with_1_mol_per_L_of_etchant_with_its_parts_together": {"ωB97M-V": -14.0, "PBE0-D3(BJ)": -8.4, "r²SCAN-D4": -2.0, "LC-ωPBE-D3(BJ)": -17.3, "ωB97M-V in C-PCM": -15.4}}, {"celsius": 80, "barrier_by_ωB97M-V_kJ_per_mol": 161.4, "log10_of_the_rate_per_second_with_1_mol_per_L_of_etchant_with_its_parts_together": {"ωB97M-V": -11.0, "PBE0-D3(BJ)": -6.3, "r²SCAN-D4": -0.9, "LC-ωPBE-D3(BJ)": -13.8, "ωB97M-V in C-PCM": -12.3}}], "net_reaction": {"about": "That bond's reaction with the neutral reagent, between separate molecules in the continuum with no explicit water, each at 1 mol/L but for water, which is pure. The path's own products may differ from these, as by taking up water. Against eight measured equilibria, ωB97M-V's net reactions are 28 kJ/mol (109%) too favourable for the four in which HF replaces a borate's OH, and 6 (47%) off on average for the rest.", "smiles": "OO + [SiH3][GeH3] >> O + [OH][GeH2][SiH3]", "free_energy_at_25_C_kJ_per_mol": {"ωB97M-V": -351.4, "PBE0-D3(BJ)": -346.1, "r²SCAN-D4": -346.3, "LC-ωPBE-D3(BJ)": -351.9, "CCSD(T)": -360.5, "ωB97M-V in C-PCM": -344.6}, "energy_without_thermal_terms_by_ωB97M-V_kJ_per_mol": -367.7}, "starts_in_the_search": 8385, "doubts": ["Some of these results are doubtful; see the notes after them."], "series": ["Ge–H, with H or SiH₃ on the centre, in which what changes is the number of SiH₃ groups on the centre", "Ge(SiH₃)–H, with H or OH on the centre, in which what changes is the number of OH groups on the centre", "Ge(SiH₃)–H, with H or F on the centre, in which what changes is the number of F groups on the centre", "GeH₂(SiH₃)–H with each etchant"], "structures_ang": {"the separate cluster": ["Si -0.064 -1.006 -0.659", "Ge 0.063 0.990 0.649", "H -1.444 -1.201 -1.174", "H 0.865 -0.924 -1.816", "H 0.305 -2.189 0.162", "H -0.323 2.220 -0.197", "H 1.495 1.201 1.182", "H -0.896 0.911 1.854"], "the reactants' complex": ["Si -0.268 -0.271 -2.790", "Ge 1.194 1.101 -1.489", "H 1.961 0.277 -0.432", "O -0.534 -1.470 2.411", "O -1.072 -1.427 1.076", "F -0.989 2.577 2.024", "O 0.923 -2.535 -0.322", "O -2.216 0.986 0.691", "O 1.007 0.732 2.482", "H -0.899 0.555 -3.853", "H 0.489 -1.372 -3.439", "H -1.343 -0.853 -1.949", "H 2.239 1.779 -2.401", "H 0.408 2.205 -0.757", "H 0.037 -0.649 2.449", "H -0.341 -1.828 0.522", "H -1.518 1.921 1.441", "H 1.679 -1.924 -0.323", "H 1.253 -3.334 0.119", "H -2.196 1.227 -0.248", "H -1.760 0.104 0.758", "H 0.391 1.483 2.347", "H 1.556 0.719 1.682"], "saddle 1": ["Si 1.848 -2.382 -0.726", "Ge 2.724 -0.693 0.722", "H 1.421 0.016 1.438", "O 0.165 0.554 1.581", "O -1.427 1.201 1.926", "F -2.833 -0.448 1.017", "O -0.119 0.967 -1.048", "O -1.269 3.181 0.100", "O -1.991 -0.923 -1.454", "H 1.337 -1.755 -1.969", "H 0.743 -3.090 -0.033", "H 2.921 -3.352 -1.065", "H 3.538 -1.221 1.918", "H 3.475 0.449 0.015", "H 0.090 0.692 0.582", "H -1.436 1.999 1.321", "H -2.142 0.366 1.453", "H -0.748 0.246 -1.324", "H 0.670 0.875 -1.603", "H -2.116 3.438 -0.296", "H -0.876 2.529 -0.524", "H -1.626 -1.820 -1.498", "H -2.347 -0.832 -0.534"], "the products' complex": ["Si -0.906 -1.667 -0.954", "Ge -1.656 -0.227 0.798", "H 2.069 0.610 -0.227", "O 1.991 0.649 -1.215", "O -2.291 1.294 -0.907", "F -1.222 -1.446 2.212", "O 2.174 0.565 1.504", "O 1.409 -1.897 2.454", "O -0.048 2.270 -2.002", "H -1.903 -2.758 -1.110", "H -0.767 -0.947 -2.240", "H 0.396 -2.264 -0.566", "H -0.791 0.926 1.315", "H -3.148 -0.143 1.138", "H -1.478 1.689 -1.333", "H -2.771 2.043 -0.521", "H -0.076 2.211 -2.969", "H 1.475 1.153 1.829", "H 1.919 -0.330 1.842", "H 2.849 0.978 -1.522", "H 1.637 -2.588 1.813", "H 0.430 -1.807 2.390", "H 0.709 1.686 -1.730"]}, "notes_on_the_results": {"doubts": ["The structures' own method gives a barrier 42 kJ/mol lower, so ωB97M-V's own saddle may lie elsewhere."]}, "run_times": ["search by a learned potential (OrbMol-v2) plus a model of solvation, 2 runs (15 to 23 atoms): 381 to 1,273 s each on 16 vCPUs (AMD EPYC).", "convergence of saddles, with the descents to their ends, by B3LYP-D4 in C-PCM water, in PySCF (23 atoms): 706 s on 8 vCPUs (AMD EPYC).", "relaxation of the lowest candidates by B3LYP-D4 in C-PCM water, in PySCF, 2 runs (23 atoms): 234 to 339 s each on 8 vCPUs (AMD EPYC).", "vibrations by B3LYP-D4 in C-PCM water, in PySCF, 3 runs (23 atoms): 479 to 547 s each on 16 vCPUs (AMD EPYC).", "search by a learned potential (OrbMol-v2) plus a model of solvation, 4 runs (3 to 9 atoms): 10 to 60 s each on 4 vCPUs (AMD EPYC).", "relaxation of the lowest candidates by B3LYP-D4 in C-PCM water, in PySCF, 5 runs (3 to 15 atoms): 14 to 128 s each on 4 vCPUs (AMD EPYC).", "vibrations by B3LYP-D4 in C-PCM water, in PySCF, 5 runs (3 to 15 atoms): 7 to 336 s each on 4 vCPUs (AMD EPYC).", "def2-TZVPD single points in PySCF, in four functionals in SMD water, and in ωB97M-V also in C-PCM and a vacuum, 8 runs (3 to 23 atoms): 18 to 664 s each on 4 vCPUs (AMD EPYC, Intel Xeon)."]}